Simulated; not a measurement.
{"formula": "Cd4TeSe3", "space_group": "P-43m", "property": "point defect", "of": {"defect": "N on Se's site"}, "method": {"name": "HSE06 supercell at one k-point, with the atoms relaxed from where r²SCAN+rVV10 left them after a search in PBEsol, and corrected for its size", "program": "VASP 6.6.1, with our DFT code for the band gap and the permittivities, and pydefect 0.10.1 for the correction", "known_error": "Only two deep acceptors' levels were checked, which were 0.06 and 0.13 eV deeper than measured; it binds localised holes less deeply than our study in r²SCAN, by up to 2 eV in the widest gaps; those tests had no relaxation in the hybrid."}, "notes": ["Charges from +3 to −1 were calculated, in a supercell of 48 atoms whose images lie 10.7 Å apart. There, at one mean-value k-point, away from Γ, VASP relaxed 23 defect structures with PBEsol, and then, with r²SCAN+rVV10, the best at each charge that the defect held. A relaxation stops, often at its first step in the second functional, once it is predicted to gain under 4 meV more in the first or 8 meV in the second, and that gain is counted. One that runs out of steps may have up to 50 meV left. The size correction (after Kumagai and Oba) uses a static permittivity of 10.2.", "VASP then relaxed the perfect cell and six of the defect's structures in HSE06, on the same lattice but without dispersion forces. The perfect cell's atoms moved by up to 0.01 Å, which gained 0.00 eV, and the defect's structures were given the same moves beforehand. The valence-band top is the perfect cell's highest level, moved by r²SCAN's step from its k-point to the true top. The gap of 1.42 eV is HSE06's by our DFT code on r²SCAN's structure, plus the 0.02 eV by which relaxing widened it at the cell's k-point. These values leave out spin–orbit coupling, which narrows the ground state's gap by 0.16 eV.", "Only the nearest neighbours are listed, so longer bonds may be left out.", "The remaining notes are on the crystal's structure and ground state.", "Without spin–orbit coupling, a narrow gap in r²SCAN+rVV10 of a compound of Sb, Te, Hg or Tl can be too wide as well as too narrow.", "With spin–orbit coupling a gap in r²SCAN+rVV10 is usually too narrow, so it needn't be nearer the real one than the gap without."], "caution": "Some of these results are doubtful; see the notes after them.", "structure": {"cell": {"a": 6.206}, "sites": [["Cd", "4e", 0.2589, 0.2589, 0.2589], ["Te", "1a", 0, 0, 0], ["Se", "3c", 0, 0.5, 0.5]], "relaxed_in": "r²SCAN+rVV10", "starting_structure": "an ordered model of a disordered alloy, made by putting other elements into a structure from the Materials Project or the Crystallography Open Database and relaxing it with the learned potential PET-OMat"}, "values": {"host_band_gap_eV": 1.42, "further_charges_may_be_stable": true}, "ground_state": {"method": "r²SCAN+rVV10", "program": "our DFT code", "energy_above_hull_meV_per_atom": 11, "magnetic_order": "none"}, "notes_on_the_results": {"notes": ["With r²SCAN+rVV10, VASP also ran the states that are stable or nearly so in a larger supercell, of 96 atoms whose images lie 15.2 Å apart, but at a charge of 0, a carrier that was held in the first cell didn't stay localised there. So they all keep the first cell's energies, of which that state's is less sure than usual.", "As the Fermi level rises through the gap, the defect's charge goes from +3 to −1. (+3/−1) lies 0.16 eV above the valence-band top and 1.26 eV below the conduction-band bottom. It takes more than one electron at once (negative U), and there the charge +2 lies 0.24 eV higher, +1 lies 0.04 eV higher and 0 lies 0.02 eV higher.", "Counting from the valence-band top, the study from r²SCAN+rVV10's energies, in HSE06's gap of 1.40 eV on r²SCAN's structure, has (0/−1) at 0.16 eV. That study's energy at a charge of 0 isn't plain r²SCAN's, whose self-interaction tends to spread a carrier. The trapped hole's energy is taken from its orbital, as calculated in the same structure without that carrier. Not all of that study's levels are settled.", "At a charge of −1, it has 4 Cd at 2.18 Å, where Se had 4 Cd at 2.66 Å. At a charge of +3, it has 1 Te at 2.04 Å and 3 Cd at 2.23 to 2.30 Å, where Se had 4 Cd at 2.66 Å, and lies 1.1 Å off the site, and one Te atom has moved 1.8 Å towards the defect's site.", "At a charge of +1 it can rearrange, but the best such structure that was found misses being stable by 0.04 eV where it comes nearest: it has 1 Te at 2.15 Å and 3 Cd at 2.25 Å, where Se had 4 Cd at 2.66 Å, and lies 1.3 Å off the site, and one Te atom has moved 1.1 Å towards the defect's site.", "The defect's own relaxation in HSE06 gained 0.03 eV at +3, 0.02 eV at +2, 0.01 eV at +1, 0.07 eV at 0 and 0.00 eV at −1.", "That near the valence-band top, and at so high a charge, (+3/−1) may not lie in the gap at all, given the error of the correction for the cell's size.", "No starting structure put a second hole into the first one's distortion, so a state with two may lie lower than any here, which would deepen its level or add one.", "Another form of this crystal is 3 meV per atom lower, so this one may be unstable to a distortion that this supercell can't hold."]}, "run_times": {"this_property": ["Our DFT code, r²SCAN single point, 2 runs (8 atoms): 8 s (54 k-points) and 12 s (256 k-points) on 4 vCPUs (AMD EPYC).", "Our DFT code, r²SCAN single point with band energies, 3 runs (8 atoms, 5×5×5 k-mesh): from 9 s (bands at 2 k-points) to 17 s (bands at 36 k-points) on 4 vCPUs (AMD EPYC), summing to 36 s.", "Our DFT code, HSE06 single point with band energies (8 atoms, 54 k-points, bands at 1 k-point): 26 s on 16 vCPUs (AMD EPYC).", "Our DFT code, r²SCAN DFPT Γ-point phonons, permittivity and Born charges with their ground state (8 atoms, 5×5×5 k-mesh, 7×7×7 k-mesh for the density and further k-points of its own for the field's response): 76 s on 16 vCPUs (AMD EPYC).", "pydefect, finite-size charge corrections, 37 runs: 2 to 5 s each on 4 vCPUs, summing to 95 s.", "Its runs, timed or not, include those on the perfect crystal, and the semilocal search for the defect's structures."]}}